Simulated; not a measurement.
{"formula": "Rb2AgIrCl6", "space_group": "Fm-3m", "property": "spin–orbit splittings at the band edges", "method": {"name": "r²SCAN with spin–orbit coupling", "program": "dft", "known_error": "In our tests on 11 semiconductors with no atom heavier than tellurium, r²SCAN's split-off energies were typically 5% under the measured ones (in Carrier and Wei, arXiv:cond-mat/0403409), while its gaps are usually too narrow, and its spin splittings have had only one test against measurement (Sakano et al., arXiv:1205.3005)."}, "notes": ["The bands, and so the gap, were made self-consistent with spin–orbit coupling, with no atom moved.", "The crystal has an inversion, which with time reversal keeps every level twofold, so no band's spins are split.", "The remaining notes are on the crystal's structure and ground state.", "r²SCAN+rVV10 puts Cu's and Ag's filled d levels too high, so such a compound's gap is typically 1 to 2 eV too narrow, and can close.", "With spin–orbit coupling a gap in r²SCAN+rVV10 is usually too narrow, so it needn't be nearer the real one than the gap without."], "structure": {"cell": {"a": 9.998}, "sites": [["Rb", "8c", 0.25, 0.25, 0.25], ["Ag", "4a", 0, 0, 0], ["Ir", "4b", 0.5, 0.5, 0.5], ["Cl", "24e", 0.2639, 0, 0]], "relaxed_in": "r²SCAN+rVV10", "starting_structure": "a calculated one from the Alexandria database"}, "values": {"r²SCAN_gap_without_the_coupling_eV": 1.09, "r²SCAN_gap_with_the_coupling_eV": 0.92, "valence_top_at": "X", "conduction_bottom_at": "X", "valence_spin_splitting_meV": 0, "valence_spin_splitting_coefficient_α_eV_Å": 0, "conduction_spin_splitting_meV": 0, "conduction_spin_splitting_coefficient_α_eV_Å": 0}, "ground_state": {"method": "r²SCAN+rVV10", "program": "dft", "energy_above_hull_meV_per_atom": 0, "magnetic_order": "none"}, "notes_on_the_results": {"notes": ["Without the coupling, the valence edge at X has three levels within 382 meV. With it, the second pair of levels there lies 586 meV lower than the first, and the third 790 meV lower. The closest fit to one threefold level has a split-off energy of 631 meV, with the reverse of the coupling's sign in p orbitals. That doesn't count as a value, since levels so far apart may be unrelated, and fit by chance.", "Without the coupling, the conduction edge isn't a threefold level that lies clear of the other bands, so it gets no split-off energy."]}, "run_times": {"this_property": ["r²SCAN single point, 2 runs (10 atoms): 10 s (4×4×4 k-mesh) and 12 s (6×6×6 k-mesh) on 4 vCPUs (Intel Xeon).", "r²SCAN single point with band energies, 2 runs (10 atoms, 4×4×4 k-mesh): 9 s (bands at 20 k-points) and 9 s (bands at 3 k-points) on 4 vCPUs (Intel Xeon).", "r²SCAN+SOC single point with band energies (10 atoms, 4×4×4 k-mesh, with a search for the band edges over many further k-points): 4 s on 16 vCPUs (AMD EPYC).", "Together these used 3.7 vCPU-minutes."]}}